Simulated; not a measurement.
{"formula": "SrCa2O3", "space_group": "P-3m1", "property": "band gap under pressure", "method": {"name": "r²SCAN, from cells of slightly less and more volume with the shape and atoms relaxed, at 0 K", "program": "dft", "known_error": "In our tests of r²SCAN on nine mostly stiff crystals without moments, the gap's dE/d ln V was on average 1.0 eV from the measured one and its dE/dP 7 meV per GPa, though a soft crystal's error per GPa can be many times that."}, "notes": ["The remaining notes are on the crystal's structure and ground state.", "The gap in r²SCAN is typically 20 to 30% too narrow, by our tests."], "caution": "Some of these results are doubtful; see the notes after them.", "values": {"gap_slope_with_pressure_meV_per_GPa": -5.2, "gap_slope_with_log_volume_eV": 0.56, "least_direct_gap_slope_with_log_volume_eV": 0.91, "hydrostatic_bulk_modulus_GPa": 108}, "structure": {"cell": {"a": 3.474, "c": 8.536}, "sites": [["Sr", "1a", 0, 0, 0], ["Ca", "2d", "1/3", "2/3", 0.3401], ["O", "1b", 0, 0, 0.5], ["O", "2d", "1/3", "2/3", 0.8198]], "relaxed_in": "r²SCAN", "starting_structure": "a calculated one from the Open Quantum Materials Database"}, "ground_state": {"method": "r²SCAN", "program": "dft", "energy_above_hull_meV_per_atom": 25, "band_gap_eV": 3.95, "magnetic_order": "none"}, "notes_on_the_results": {"notes": ["With 2% less and more volume (steps of 0.02 in ln V), and the shape and atoms relaxed, the pressure changes by +2.25 and −2.06 GPa, which is a bulk modulus of 108 GPa. Each 1% of volume changes a by 0.34% and c by 0.32%.", "The r²SCAN gap changes by −12 meV when squeezed and by +10 meV when stretched, so dE/d ln V is 0.56 eV and dE/dP is −5.2 meV per GPa.", "The least direct gap changes by −20 meV when squeezed and by +17 meV when stretched, so its dE/d ln V is 0.91 eV and its dE/dP is −8.5 meV per GPa.", "A slope of under 1 eV in the volume is within the method's error, so even its sign is unsure."]}, "run_times": {"this_property": ["r²SCAN relaxation in a fixed cell, 5 runs (6 atoms, 540 k-points): from 6 s (1 step) to 9 s (4 steps) on 4 vCPUs (AMD EPYC), summing to 37 s.", "r²SCAN single point with band energies, 3 runs (6 atoms, 144 k-points, bands at 51 k-points): 5 to 6 s each on 4 vCPUs (AMD EPYC), summing to 16 s.", "Together these used 3.5 vCPU-minutes."]}}